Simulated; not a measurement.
{"formula": "SiSeS", "space_group": "P2_1/c", "property": "point defect", "of": {"defect": "F on Se's site"}, "method": {"name": "DD-RSH-CAM supercell at one k-point, with the atoms held where r²SCAN+rVV10 left them after a search in PBEsol, and corrected for its size", "program": "VASP 6.6.1, with our DFT code for the band gap and the permittivities, and pydefect 0.10.1 for the correction", "known_error": "Seventeen donors' levels were 0.19 eV from measured ones on average, but the six deeper than 0.1 eV were 0.4 off and the worst 1.7."}, "notes": ["Charges from +1 to −1 were calculated, in a supercell of 48 atoms whose images lie 10.8 Å apart. There, at one mean-value k-point, away from Γ, VASP relaxed nine defect structures with PBEsol, and then, with r²SCAN+rVV10, the best at each charge that the defect held. A relaxation stops, often at its first step in the second functional, once it is predicted to gain under 4 meV more in the first or 8 meV in the second, and that gain is counted. One that runs out of steps may have up to 50 meV left. The size correction (after Kumagai and Oba) uses a static permittivity of 4.3 to 7.4 by axis.", "Only the nearest neighbours are listed, so longer bonds may be left out.", "The remaining notes are on the crystal's structure and ground state.", "The gap in r²SCAN+rVV10 is typically 20 to 30% too narrow, by our tests."], "caution": "Some of these results are doubtful; see the notes after them.", "structure": {"cell": {"a": 6.657, "b": 7.685, "c": 6.173, "beta": 108.12}, "sites": [["Si", "4e", 0.1267, 0.1316, 0.1242], ["Se", "4e", 0.2684, 0.129, 0.5122], ["S", "4e", 0.2099, 0.6148, 0.5143]], "relaxed_in": "r²SCAN+rVV10", "starting_structure": "a calculated one, made by putting other elements into a structure from the Materials Project or the Crystallography Open Database and relaxing it with the learned potential PET-OMat"}, "values": {"host_band_gap_eV": 4.41, "stable_charges": [1, 0, -1], "transition_levels": [{"charges": "+1/0", "above_valence_band_eV": 2.06, "below_conduction_band_eV": 2.35}, {"charges": "0/-1", "above_valence_band_eV": 2.83, "below_conduction_band_eV": 1.59}]}, "ground_state": {"method": "r²SCAN+rVV10", "program": "our DFT code", "energy_above_hull_meV_per_atom": 5, "magnetic_order": "none"}, "notes_on_the_results": {"notes": ["VASP then ran DD-RSH-CAM on three of the defect's structures and on the perfect cell, with the atoms held. Those are the states that were stable in r²SCAN or might become so, and the hybrid hasn't tested any other charge. The valence-band top is the perfect cell's highest level, moved by r²SCAN's step from its k-point to the true top, and the gap of 4.4 eV is DD-RSH-CAM's by our DFT code. DD-RSH-CAM's share of exact exchange falls from 100% at short range to 21% at long range, which is the inverse of the crystal's electronic permittivity, and is half way between at 0.4 Å.", "As the Fermi level rises through the gap, the defect's charge goes from +1 to 0, then −1. (+1/0) lies 2.06 eV above the valence-band top and 2.35 eV below the conduction-band bottom. (0/−1) lies 2.83 eV above the valence-band top and 1.59 eV below the conduction-band bottom.", "Counting from the valence-band top, the study from r²SCAN+rVV10's energies, in HSE06's gap of 3.7 eV, has (+1/0) at 1.58 eV; (0/−1) at 2.23 eV. That puts (+1/0) 2.12 eV and (0/−1) 1.47 eV below HSE06's conduction-band bottom.", "At a charge of +1, it has 2 Si at 1.82 to 1.87 Å, where Se had 2 Si at 2.28 Å, and lies 1.0 Å off the site. At a charge of 0, with one unpaired electron and 70% of the atoms' spin on one Si and one Se, it has 1 Si at 1.62 Å, where Se had 2 Si at 2.28 Å (of which 1 Si is now 2.84 Å away), and lies 0.8 Å off the site. At a charge of −1, it has 1 Si at 1.67 Å, where Se had 2 Si at 2.28 Å (of which 1 Si is now 2.81 Å away), and lies 1.1 Å off the site.", "At a charge of 0, DD-RSH-CAM leaves a force of 1.3 eV/Å, net of any in the perfect cell, on an atom, so that state might gain up to some tenths of an eV by relaxing."]}, "run_times": {"this_property": ["Our DFT code, r²SCAN DFPT permittivity and Born charges with their ground state (12 atoms, 36 k-points, further k-points of its own for the field's response): 16 s on 16 vCPUs (AMD EPYC).", "Our DFT code, RPA@r²SCAN dielectric matrix at one q-point with its ground state (12 atoms, 2 k-points, 1,252 empty bands, 150 eV screening cutoff): 29 s on 16 vCPUs (AMD EPYC).", "Our DFT code, DD-RSH-CAM single point (12 atoms, 20 k-points): 52 s on 16 vCPUs (Intel Xeon).", "Our DFT code, DD-RSH-CAM's screened stand-in single point with band energies (12 atoms, 20 k-points, bands at 3 k-points): 65 s on 16 vCPUs (AMD EPYC).", "Our DFT code, r²SCAN single point, 2 runs (12 atoms): 4 s (36 k-points) and 11 s (144 k-points) on 4 vCPUs (AMD EPYC).", "Our DFT code, r²SCAN single point with band energies (12 atoms, 36 k-points, bands at 99 k-points): 10 s on 16 vCPUs (Intel Xeon).", "Our DFT code, r²SCAN single point with band energies, 3 runs (12 atoms): from 9 s (36 k-points, bands at 15 k-points) to 19 s (72 k-points, bands at 4 k-points) on 4 vCPUs, summing to 43 s.", "Our DFT code, HSE06 single point with band energies (12 atoms, 20 k-points, bands at 3 k-points): 81 s on 16 vCPUs (AMD EPYC).", "Our DFT code, r²SCAN DFPT Γ-point phonons, permittivity and Born charges with their ground state (12 atoms, 36 k-points, further k-points of its own for the field's response): 29 s on 16 vCPUs (AMD EPYC).", "pydefect, finite-size charge corrections, 10 runs: 2 to 4 s each on 4 vCPUs, summing to 29 s.", "Its runs, timed or not, include those on the perfect crystal, and the semilocal search for the defect's structures."]}}